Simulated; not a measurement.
{"formula": "RhPd4Pt3", "space_group": "Pmm2", "property": "relaxed structure and formation energy", "method": {"name": "r²SCAN", "program": "dft", "known_error": "On alloys and other crystals with few anions or none in our tests, it missed measured formation enthalpies by 0.05 eV per atom and volumes by 1.5% on average. Its competing phases and elements may have used any of our builds. Put on one zero, their energies agreed within 0.13 meV per atom in nine of ten, but about one magnetic run in fifty ended in another state."}, "notes": ["A learned potential took the relaxation's first steps, and DFT finished it. No distortion of lower symmetry was looked for, except any that an order of spins or orbitals brings, so the crystal may be unstable against one.", "The values with spin–orbit coupling rest on a further run, with no atom moved and the spins started along c. All the others leave it out.", "The hull is built from a list of measured and predicted phases of these elements, in the same method. Most of those were relaxed by a learned potential and then loosely by DFT, which in a few left the potential's cell as it was.", "In our tests the cohesive energies of 22 transition metals missed by 0.4 eV per atom on average, and a compound carries its elements' errors in proportion.", "The states at the Fermi level are averaged over about 0.1 eV.", "A label such as Pd1 counts that element's sites, in the structure's order.", "The formation energy is relative to fcc Rh, fcc Pd (ferromagnetic in r²SCAN, unlike the real metal; the moments lower that metal by about 10 meV per Pd atom) and fcc Pt.", "Our list of phases has no other structure of this formula, so none was compared.", "The magnetic orders were compared without spin–orbit coupling, which is strong on Rh, and can change which is lowest.", "r²SCAN can give a metal moments that are too large, or that the real one lacks, and can choose the wrong order."], "structure": {"cell": {"a": 2.749, "b": 3.949, "c": 11.026}, "sites": [["Rh", "1a", 0, 0, 0], ["Pd", "1a", 0, 0, 0.249], ["Pd", "1a", 0, 0, 0.5011], ["Pd", "1d", 0.5, 0.5, 0.6262], ["Pd", "1d", 0.5, 0.5, 0.8779], ["Pt", "1a", 0, 0, 0.753], ["Pt", "1d", 0.5, 0.5, 0.1232], ["Pt", "1d", 0.5, 0.5, 0.3751]], "relaxed_in": "r²SCAN", "before_relaxation": {"source": "a calculated one from the Alexandria database", "space_group": "Pmm2", "cell": {"a": 2.785, "b": 3.927, "c": 11.177}, "sites": [["Rh", "1a", 0, 0, 0], ["Pd", "1a", 0, 0, 0.2485], ["Pd", "1a", 0, 0, 0.5009], ["Pd", "1d", 0.5, 0.5, 0.6257], ["Pd", "1d", 0.5, 0.5, 0.8775], ["Pt", "1a", 0, 0, 0.753], ["Pt", "1d", 0.5, 0.5, 0.1228], ["Pt", "1d", 0.5, 0.5, 0.3747]]}}, "values": {"formation_energy_eV_per_atom": -0.014, "energy_above_hull_meV_per_atom": 20, "cohesive_energy_eV_per_atom": 4.87, "band_gap_eV": 0.0, "states_at_fermi_level_per_eV_per_atom": 1.29, "unenhanced_sommerfeld_coefficient_mJ_per_K2_per_mol_of_atoms": 3.05, "density_g_per_cm3": 15.45, "volume_Å3_per_atom": 14.97, "magnetic_order": "ferromagnetic", "kind_of_order_is_decided_in_this_method": true, "net_moment_μB_per_formula_unit": 3.9, "formation_energy_with_spin_orbit_eV_per_atom": -0.016, "band_gap_with_spin_orbit_eV": 0.0, "states_at_fermi_level_with_spin_orbit_per_eV_per_atom": 1.43, "dimensions_of_bonding": 3, "is_polar": true, "nearest_neighbours_Å": {"Pd–Pt": 2.7, "Rh–Pt": 2.72, "Pd–Pd": 2.75, "Pt–Pt": 2.75, "Rh–Pd": 2.75}, "neighbours": {"Rh": "5 Pt (1 at 2.72 and 4 at 2.76 Å), 5 Pd (1 at 2.75 and 4 at 2.76 Å) and 2 Rh at 2.75 Å [cuboctahedron]", "Pd1": "1 Rh at 2.75 Å, 3 Pd (2 at 2.75 and 1 at 2.78 Å) and 8 Pt at 2.78 Å [cuboctahedron]", "Pd2 and Pd3": "7 Pd at 2.75 to 2.78 Å and 5 Pt at 2.77 to 2.78 Å [cuboctahedron]", "Pd4": "5 Pt (1 at 2.70 and 4 at 2.77 Å), 3 Pd (2 at 2.75 and 1 at 2.78 Å) and 4 Rh at 2.76 Å [cuboctahedron]", "Pt1": "1 Rh at 2.72 Å, 2 Pt at 2.75 Å and 9 Pd (4 at 2.77 and 5 at 2.78 Å) [cuboctahedron]", "Pt2": "5 Pd (1 at 2.70 and 4 at 2.78 Å), 3 Pt (2 at 2.75 and 1 at 2.78 Å) and 4 Rh at 2.76 Å [cuboctahedron]", "Pt3": "3 Pt (2 at 2.75 and 1 at 2.78 Å) and 9 Pd (1 at 2.77 and 8 at 2.78 Å) [cuboctahedron]"}, "lowest_mixture_of_other_formulas": [{"formula": "Pd5Pt3", "space_group": "R-3m", "share_of_atoms": 0.667, "formation_energy_eV_per_atom": -0.035, "structure_is_from": "Alexandria"}, {"formula": "PdPt", "space_group": "R-3m", "share_of_atoms": 0.167, "formation_energy_eV_per_atom": -0.04, "structure_is_from": "the Materials Project"}, {"formula": "Rh3Pt", "space_group": "I4/mmm", "share_of_atoms": 0.167, "formation_energy_eV_per_atom": -0.023, "structure_is_from": "the Materials Project"}], "energy_above_that_mixture_meV_per_atom": 20}, "run_times": {"relaxation_and_ground_state": ["The learned potential PET-MAD, first guess at the structure, which DFT may not use (8 atoms): 15 s on 4 vCPUs (AMD EPYC).", "r²SCAN single point, 11 runs (8 atoms): from 16 s (70 k-points, spin-polarised) to 50 s (280 k-points, spin-polarised, light settings) on 4 vCPUs (AMD EPYC), summing to 7.1 min.", "r²SCAN single point, 13 runs (spin-polarised): from 23 s (8 atoms, 702 k-points) to 59 s (16 atoms, 396 k-points) on 16 vCPUs (AMD EPYC), summing to 7.7 min.", "r²SCAN relaxation, 3 runs (spin-polarised): from 22 s (8 atoms, 330 k-points, 5 steps) to 93 s (16 atoms, 396 k-points, 4 steps) on 16 vCPUs (AMD EPYC), summing to 2.5 min.", "r²SCAN single point, 8 runs (spin-polarised, light settings): from 80 s (16 atoms, 140 k-points) to 7.4 min (32 atoms, 96 k-points) on 16 vCPUs (AMD EPYC), summing to 21 min.", "r²SCAN single point with band energies (8 atoms, 792 k-points, bands at 314 k-points, spin-polarised): 45 s on 16 vCPUs (AMD EPYC).", "r²SCAN single point with density of states (8 atoms, 216 k-points, 1,728-point k-mesh for the density of states, spin-polarised): 31 s on 16 vCPUs (AMD EPYC).", "r²SCAN+SOC single point with density of states (8 atoms, 216 k-points, 1,728-point k-mesh for the density of states): 64 s on 16 vCPUs (AMD EPYC).", "Together these used 9.6 vCPU-hours."]}}